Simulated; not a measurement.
{"formula": "La2FeSn4", "space_group": "Amm2", "property": "Bader charges", "method": {"name": "r²SCAN, with Bader's analysis of the density", "program": "our DFT code", "known_error": "In our tests on over 100 crystals, our DFT code's and VASP's mean charges of an element differed by 0.01 e in the median, and by about 0.3 e at most, in perchlorates, where our DFT code's match a calculation with all the electrons."}, "notes": ["Sites are numbered by element in the order of the structure's list, and are given only where an element's atoms differ by 0.05 e or more.", "A Bader charge is not an oxidation state: in a salt it's usually smaller, and in an alloy it also counts how the atoms share the space.", "Our own script averages the atoms' charges, and gives any maximum of the density on a bond between two like atoms of a non-metal or metalloid to those atoms.", "Electrons between the atoms, as in an electride, count as an atom's unless the density has a maximum there.", "The values leave out spin–orbit coupling.", "The remaining notes are on the crystal's structure and ground state.", "r²SCAN puts the magnetic metals Cr, Fe and Co too low in energy beside many of their compounds, so one that has been made can seem unstable, most of all where that element is among its competing phases.", "r²SCAN can give a metal moments that are too large, or that the real one lacks, and can choose the wrong order."], "values": {"mean_charges_e": {"La": 1.43, "Fe": -0.15, "Sn": -0.68}, "charges_of_unlike_sites_e": {"La1": 1.39, "La2": 1.46, "Sn1": -0.5, "Sn2": -0.96, "Sn3": -0.76, "Sn4": -0.49}, "mean_basin_volumes_Å3": {"La": 24.5, "Fe": 16.3, "Sn": 31.1}}, "structure": {"cell": {"a": 4.614, "b": 4.668, "c": 17.598}, "sites": [["La", "2a", 0, 0, 0], ["La", "2b", 0.5, 0, 0.2095], ["Fe", "2a", 0, 0, 0.7991], ["Sn", "2a", 0, 0, 0.3638], ["Sn", "2a", 0, 0, 0.6527], ["Sn", "2b", 0.5, 0, 0.5463], ["Sn", "2b", 0.5, 0, 0.8619]], "relaxed_in": "r²SCAN", "starting_structure": "a calculated one from the Materials Project"}, "ground_state": {"method": "r²SCAN", "program": "our DFT code", "energy_above_hull_meV_per_atom": 47, "magnetic_order": "antiferromagnetic"}, "run_times": {"this_property": ["Our DFT code, r²SCAN single point with Bader charges (14 atoms, 288 k-points, spin-polarised): 1.7 min on 16 vCPUs (AMD EPYC)."]}}